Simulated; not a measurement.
{"formula": "C24H28B2N16O2Sr", "space_group": "P-1", "property": "effective masses", "method": {"name": "r²SCAN+rVV10 without spin–orbit coupling or phonons, as the bare bands' conductivity masses, averaged over each edge's carriers at 300 K", "program": "The DFT code and BoltzTraP2 26.3.1"}, "notes": ["A carrier's mass is the harmonic mean over directions.", "The distance to the next band is the least at one k-point, among the states within 0.1 eV of the edge.", "A density-of-states mass gives the effective density of states at 300 K, and can lie under the conductivity mass where a band isn't parabolic.", "Coordinates of k are in the reciprocal axes of the conventional cell.", "The remaining notes are on the crystal's structure and ground state.", "The gap in r²SCAN+rVV10 is typically 20 to 30% too narrow, by our tests."], "caution": "Some of these results are doubtful; see the notes after them.", "structure": {"cell": {"a": 9.209, "b": 9.672, "c": 10.364, "alpha": 94.91, "beta": 106.8, "gamma": 117.22}, "sites": [["Sr", "1a", 0, 0, 0], ["B", "2i", 0.2636, 0.6243, 0.3579], ["C", "2i", 0.0159, 0.187, 0.327], ["C", "2i", 0.0522, 0.4477, 0.803], ["C", "2i", 0.0621, 0.3401, 0.3863], ["C", "2i", 0.1195, 0.3673, 0.8787], ["C", "2i", 0.1598, 0.7908, 0.2148], ["C", "2i", 0.2123, 0.3463, 0.256], ["C", "2i", 0.3043, 0.2383, 0.6727], ["C", "2i", 0.3252, 0.8507, 0.5573], ["C", "2i", 0.3664, 0.6595, 0.6255], ["C", "2i", 0.3885, 0.8847, 0.6997], ["C", "2i", 0.4034, 0.2645, 0.5913], ["C", "2i", 0.4357, 0.6942, 0.1922], ["O", "2i", 0.3095, 0.1639, 0.0235], ["N", "2i", 0.0148, 0.7827, 0.1327], ["N", "2i", 0.1112, 0.1918, 0.2453], ["N", "2i", 0.1275, 0.6541, 0.2567], ["N", "2i", 0.1886, 0.4422, 0.3407], ["N", "2i", 0.3097, 0.7051, 0.5097], ["N", "2i", 0.4066, 0.2644, 0.8084], ["N", "2i", 0.4142, 0.7642, 0.7417], ["N", "2i", 0.4298, 0.6929, 0.3215], ["H", "2i", 0.0164, 0.3842, 0.4556], ["H", "2i", 0.0796, 0.9251, 0.6626], ["H", "2i", 0.1163, 0.5663, 0.787], ["H", "2i", 0.1676, 0.2039, 0.6424], ["H", "2i", 0.2549, 0.406, 0.9383], ["H", "2i", 0.3028, 0.392, 0.2027], ["H", "2i", 0.2908, 0.8934, 0.2461], ["H", "2i", 0.2881, 0.9151, 0.4873], ["H", "2i", 0.3222, 0.6638, 0.1016], ["H", "2i", 0.346, 0.2042, 0.9465], ["H", "2i", 0.3702, 0.5492, 0.6205], ["H", "2i", 0.3698, 0.2554, 0.4811], ["H", "2i", 0.4188, 0.1963, 0.1036], ["H", "2i", 0.4128, 0.9857, 0.7738]], "relaxed_in": "r²SCAN+rVV10", "starting_structure": "a measured one from the Crystallography Open Database"}, "values": {"electron_mass_mₑ": 7.6, "electron_masses_by_direction_mₑ": {"at 9° from the normal to the ab plane": 4.7, "at 12° from the normal to the ac plane": 9.5, "at 12° from a": 13}, "electron_density_of_states_mass_mₑ": 10, "effective_density_of_conduction_states_at_300_K_per_cm3": 7.9e+20, "conduction_bottom_at": "near k = (0.33, 0.29, 0.08)", "distance_to_the_next_conduction_band_eV": 0.0, "hole_mass_mₑ": 5.1, "hole_masses_by_direction_mₑ": {"at 6° from a": 2.9, "at 18° from the normal to the ac plane": 4.9, "at 3° from the normal to the ab plane": 24}, "hole_density_of_states_mass_mₑ": 4.3, "effective_density_of_valence_states_at_300_K_per_cm3": 2.3e+20, "valence_top_at": "zone-boundary point k = (0, 0.5, 0)", "distance_to_the_next_valence_band_eV": 0.04}, "ground_state": {"method": "r²SCAN+rVV10", "program": "dft", "energy_above_hull_meV_per_atom": 175, "magnetic_order": "none"}, "notes_on_the_results": {"on_the_method": {"known_error": "We have no test on bands as narrow as its electrons' and holes', whose masses depend strongly on the functional, and whose real carriers often hop as small polarons."}}, "run_times": {"this_property": ["r²SCAN+rVV10 single point with band energies, 6 runs (73 atoms, 12 k-points): from 13 s (bands at 1 k-point) to 1.9 min (bands at 320 k-points) on 16 vCPUs (AMD EPYC), summing to 7.0 min.", "BoltzTraP2, band interpolation and Boltzmann transport (73 atoms, 14 bands, 551 irreducible k-points): 6 s on 4 vCPUs (Intel Xeon).", "Together these used 1.9 vCPU-hours."]}}